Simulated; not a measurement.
{"formula": "SrSn3Te4", "space_group": "P4/mmm", "property": "band gap under pressure", "method": {"name": "r²SCAN+rVV10, from cells of slightly less and more volume with the shape and atoms relaxed, at 0 K", "program": "dft", "known_error": "In our tests of r²SCAN on nine mostly stiff crystals without moments, the gap's dE/d ln V was on average 1.0 eV from the measured one and its dE/dP 7 meV per GPa, though a soft crystal's error per GPa can be many times that."}, "notes": ["The remaining notes are on the crystal's structure and ground state.", "The ground state's two gaps alone don't show whether spin–orbit coupling has inverted the bands.", "With spin–orbit coupling a gap in r²SCAN+rVV10 is usually too narrow, unless the bands are inverted, so it needn't be nearer the real one than the gap without."], "caution": "Some of these results are doubtful; see the notes after them.", "structure": {"cell": {"a": 4.54, "c": 12.906}, "sites": [["Sr", "1a", 0, 0, 0], ["Sn", "1b", 0, 0, 0.5], ["Sn", "2h", 0.5, 0.5, 0.2534], ["Te", "1c", 0.5, 0.5, 0], ["Te", "1d", 0.5, 0.5, 0.5], ["Te", "2g", 0, 0, 0.2566]], "relaxed_in": "r²SCAN+rVV10", "starting_structure": "a calculated one, made by putting other elements into a structure from the Materials Project or the Crystallography Open Database and relaxing it with the learned potential PET-OMat"}, "values": {"gap_slope_with_pressure_meV_per_GPa": -61.9, "gap_slope_with_log_volume_eV": 2.69, "least_direct_gap_slope_with_log_volume_eV": 2.69, "hydrostatic_bulk_modulus_GPa": 43.4}, "ground_state": {"method": "r²SCAN+rVV10", "program": "dft", "energy_above_hull_meV_per_atom": 28, "band_gap_eV": 0.37, "band_gap_with_spin_orbit_eV": 0.11, "magnetic_order": "none"}, "notes_on_the_results": {"notes": ["With 1% less and more volume (steps of 0.01 in ln V), and the shape and atoms relaxed, the pressure changes by +0.44 and −0.42 GPa, which is a bulk modulus of 43.4 GPa. Each 1% of volume changes a by 0.33% and c by 0.35%.", "The r²SCAN+rVV10 gap changes by −27 meV when squeezed and by +27 meV when stretched, so dE/d ln V is 2.69 eV and dE/dP is −61.9 meV per GPa.", "The gap stays direct, so the least direct gap has nearly the same slope.", "Spin–orbit coupling more than halves the gap in r²SCAN+rVV10, so these values, which leave it out, may be far off.", "The remaining notes are on the crystal's structure and ground state.", "In r²SCAN+rVV10, a gap as narrow as this crystal's is often half the real one, or less."]}, "run_times": {"this_property": ["r²SCAN+rVV10 relaxation in a fixed cell, 5 runs (8 atoms, 128 k-points): from 7 s (1 step) to 12 s (4 steps) on 16 vCPUs (AMD EPYC), summing to 46 s.", "r²SCAN+rVV10 single point with band energies, 3 runs (8 atoms, 100 k-points, bands at 30 k-points): 14 to 15 s each on 4 vCPUs (AMD EPYC), summing to 43 s.", "Together these used 15 vCPU-minutes."]}}